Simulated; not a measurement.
{"material": "amorphous Hf₈₉Y₁₁ oxide", "nominal_atomic_percent": {"Hf": 30.22, "O": 66.04, "Y": 3.74}, "how_its_cells_were_made": "The learned potential PET-MAD-S 1.6 cooled 6 melts of about 101 atoms (starting temperature 4300 to 4500 K) at 96 to 280 K/ps, with its pressure corrected to DFT's, to 45% of their starting temperature, and then to 300 K in a few ps. VASP, in r²SCAN+rVV10 without spin, then relaxed each glass's atoms and volume at 0 K. Springs kept the hot anions from pairing. So fast a quench leaves more disorder than a real glass has, and the composition may really crystallise or unmix.", "cell": "Number 4 of 6. One cell's values scatter about the glass's.", "atoms_in_the_cell": {"Hf": 31, "O": 68, "Y": 4}, "structure": {"method": "A learned potential's quench, last relaxed in r²SCAN+rVV10 by our DFT code.", "cubic_cell_side_angstrom": 10.829, "positions_angstrom": {"Hf": [[10.2, 5.64, 8.95], [6.92, 3.51, 8.11], [9.95, 3.8, 2.53], [7.35, 4.92, 0.67], [1.73, 0.14, 9.79], [4.45, 9.29, 9.55], [7.0, 0.61, 9.67], [4.23, 1.39, 7.77], [6.84, 2.24, 4.97], [1.74, 4.85, 4.62], [9.21, 7.46, 2.68], [2.16, 4.02, 8.0], [3.65, 9.94, 4.81], [1.99, 1.99, 2.9], [7.55, 1.67, 1.89], [8.02, 6.75, 6.12], [4.56, 3.08, 0.08], [10.15, 10.7, 1.19], [9.73, 2.7, 10.0], [10.31, 9.09, 7.68], [5.71, 6.47, 8.9], [0.92, 8.24, 4.92], [1.15, 1.09, 6.57], [1.78, 4.95, 0.39], [2.35, 8.26, 1.68], [4.68, 4.9, 2.87], [5.59, 7.82, 1.45], [10.0, 3.59, 6.31], [8.19, 8.44, 10.06], [6.86, 9.76, 3.89], [2.66, 7.36, 7.68]], "O": [[10.02, 1.61, 6.31], [0.45, 10.74, 8.3], [8.4, 2.65, 3.53], [3.82, 9.31, 0.75], [7.99, 3.42, 6.26], [3.89, 3.31, 7.2], [3.14, 0.33, 6.39], [1.08, 3.92, 2.1], [0.24, 1.32, 10.57], [5.65, 10.63, 8.35], [3.24, 1.91, 1.19], [9.08, 5.54, 1.85], [5.72, 3.85, 4.42], [1.32, 6.79, 0.91], [8.63, 3.2, 0.93], [7.23, 6.85, 10.78], [10.71, 4.39, 10.68], [5.91, 4.63, 9.91], [4.68, 8.13, 7.9], [8.83, 6.53, 4.37], [2.84, 8.34, 5.87], [3.72, 0.44, 9.71], [2.24, 5.54, 6.46], [8.19, 2.07, 8.79], [5.11, 9.31, 2.98], [10.68, 1.52, 2.38], [3.66, 4.59, 1.2], [0.31, 10.01, 5.9], [7.26, 7.64, 8.24], [0.7, 7.67, 7.01], [9.41, 8.81, 0.81], [4.77, 7.4, 10.4], [6.51, 5.38, 7.16], [1.16, 1.21, 4.55], [2.87, 3.71, 9.89], [3.66, 5.77, 4.33], [8.47, 10.8, 2.61], [5.98, 2.04, 6.76], [10.3, 8.98, 3.5], [2.96, 3.45, 3.8], [10.54, 4.12, 4.42], [6.43, 9.51, 10.65], [8.61, 0.81, 0.2], [6.04, 1.27, 0.52], [5.59, 2.29, 9.18], [1.3, 3.26, 6.21], [0.85, 6.52, 3.94], [9.56, 5.56, 7.04], [3.36, 0.6, 3.48], [6.06, 3.51, 1.56], [2.15, 1.8, 8.29], [6.74, 8.06, 5.26], [2.18, 9.02, 3.51], [1.2, 9.97, 0.75], [2.44, 8.98, 9.07], [8.42, 4.58, 9.47], [1.42, 5.78, 9.04], [10.72, 3.57, 8.31], [7.42, 8.26, 2.55], [9.87, 7.64, 9.17], [6.19, 1.03, 3.28], [6.22, 5.96, 2.09], [8.95, 8.51, 6.41], [5.46, 10.25, 5.4], [3.94, 5.76, 8.15], [8.41, 10.03, 8.74], [3.89, 7.05, 2.14], [7.84, 0.19, 5.27]], "Y": [[4.55, 0.26, 1.76], [6.91, 9.54, 6.92], [9.89, 0.4, 4.39], [4.61, 4.97, 6.07]]}}, "density": {"method": "The volume that VASP's r²SCAN+rVV10 gave after the learned potential's quench.", "known_error": "It was 4% from the measured density (root mean square) in 45 oxide glasses and dense films.", "g_per_cm3": 9.12}, "thermal_conductivity": {"method": "Calculated by the harmonic theory of Allen and Feldman, in r²SCAN+rVV10 without spin, by our plane-wave PAW DFT code. That relaxed the cell's atoms again at its volume, to 0.003 eV/Å, and found its force constants by perturbation theory, at 500 eV and Γ. They were interpolated to 4×4×4 wavevectors, with the long-ranged forces of the Born charges. A mode's diffusivity sums its couplings to the others by the heat flux, and we gave that sum's delta function a Gaussian's standard deviation of 1.1 meV, which is four spacings of the lower half of the modes. The modes have Bose–Einstein statistics, and the structure is frozen at every temperature. Anharmonicity, the long free paths of sound waves, any electrons' heat and a film's interfaces are left out.", "known_error": "It usually reads low, and it failed its check on films. For about 55 bulk oxide glasses at room temperature, it gave a median 0.8 of the measured value, and 0.65 to 1.1 for eight in ten. About a quarter of those were measured as diffusivities, which we multiplied by our own heat capacities. For 19 oxide and nitride films the median was 0.8 too, but that range was 0.5 to 1.6, and it predicted the changes between one laboratory's films no better than assuming none. In–Zn and In–Ga–Zn oxides read 0.45 to 0.75, and no oxide of Hf or Zr could be checked. Other temperatures are nearly unchecked, and the cold values can be much lower still, as Si₃N₄'s was at 100 K.", "at_300_k_w_per_m_k": 0.865, "along_x_y_and_z_at_300_k_w_per_m_k": [0.854, 0.855, 0.887], "by_temperature_w_per_m_k": {"100 K": 0.411, "150 K": 0.577, "200 K": 0.705, "250 K": 0.799, "300 K": 0.865, "400 K": 0.948, "500 K": 0.994, "600 K": 1.02}}, "dielectric_response": {"method": "Perturbation theory in r²SCAN+rVV10 by our DFT code, on a shifted 2×2×2 mesh, with the ions' part from the harmonic modes at Γ. One soft mode can dominate that part in a cell.", "known_error": "These weren't themselves checked against measurements. In 356 oxide cells both constants were a median 2% above those of a method in VASP, whose static constant erred by about 25% against measured oxides. That one was 1.6 to 1.8 times too high for five of nine films with much La or Zr, and only 0.4 to 0.6 of the four highest measured constants, those of Nb₂O₅, SrTa₂O₆, LaLuO₃ and a bismuth borate.", "electronic_dielectric_constant": 4.38, "static_dielectric_constant": 20.1, "mean_born_charges_e": {"Hf": 5.01, "O": -2.5, "Y": 3.76}}, "notes_on_the_results": {"remarks": ["1 of the 6 melts showed Bragg peaks at first, and ended amorphous only when cooled again, faster."]}, "run_times": ["r²SCAN+rVV10 relaxation, perturbation theory with a field and Allen–Feldman sums in our DFT code (103 atoms): 1,020 s on 16 vCPUs (AMD EPYC)."]}